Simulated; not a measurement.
{"material": "amorphous Al₉₅Sr₅ oxide", "family": "amorphous high-κ oxides", "design": {"base": "Al", "second": "Sr", "second_percent": 5, "third": null, "third_percent": 0, "fourth": null, "fourth_percent": 0, "nitrogen": 0}, "nominal_atomic_percent": {"Al": 38.38, "O": 59.6, "Sr": 2.02}, "method": "One cell of this glass, which learned potentials quenched from the melt and DFT then relaxed. One cell's values scatter about the glass's. Springs kept the hot anions from pairing. So fast a quench leaves more disorder than a real glass has, and the composition may really crystallise or unmix. VASP then calculated the cells in r²SCAN+rVV10 at one k-point, without spin. A learned potential proposes how the ions follow a strain or a field, and directions in which it slides are pinned. That can leave one cell's modulus a fifth too high. The moduli are Voigt's averages, an upper bound. Neighbours are counted within 1.32 times the cation's usual distance to its three nearest anions, and their means are over the cations. The mean bond length averages each kind of bond's median. The formation energy is from the elements' crystals and molecules, with no correction. The electrons' responses are plain r²SCAN's. The spectrum is of independent electrons on a finer mesh, with the empty bands raised by HSE06's shift. Tauc's line is fitted where α is 30,000 to 200,000 per cm, and no gap is given where it ends well below the cells' lowest transitions. The index is at 633 nm, from ε∞ in a finite field, with that spectrum's dispersion.", "check_against_measurements": {"summary": "Against measurements on dense films and bulk glasses of oxides and oxynitrides, this method's mean error, and its root-mean-square error in a change, were: density 1% low and 5% (45 cases); Young's modulus 18% low and 21% (29 cases); index 1% high and 3% (34 cases); dielectric constant κ 3% low and 37% (76 cases); Tauc gap 13% low and 23% (31 cases, and 1 with no value). Over amorphous materials of all sorts, they were 1% high and 2% for 50 bond lengths, and 1% high and 13% for 53 coordination numbers. No formation energy or thermal conductivity was compared.", "properties": {"density": {"bar": "met", "least_change_taken_as_resolved": "12%"}, "Young's modulus": {"bar": "missed, with an error in a change of 21% (23% among films), against a bar of 11% and 64% for predicting no change", "least_change_taken_as_resolved": "26%"}, "refractive index": {"bar": "missed, with an error in a change of 4.1% among films, against a bar of 3.5% and 19% for predicting no change", "least_change_taken_as_resolved": "7%"}, "dielectric constant κ": {"bar": "missed, with an error in a change of 37% (45% among films), against a bar of 15% and 90% for predicting no change", "least_change_taken_as_resolved": "57%"}, "Tauc gap": {"bar": "missed, with an error in a change of 23%, against a bar of 9% and 39% for predicting no change", "least_change_taken_as_resolved": "26%"}, "mean bond length": {"bar": "missed, with an error in a change of 2.7% among films, against a bar of 2% and 22% for predicting no change", "least_change_taken_as_resolved": "4%"}, "mean coordination number": {"bar": "missed, with an error in a change of 13% (15% among films), against a bar of 10% and 69% for predicting no change", "least_change_taken_as_resolved": "17%"}}}, "atoms_in_the_cell": {"Al": 38, "O": 59, "Sr": 2}, "density_g_per_cm3": 3.265, "youngs_modulus_gpa": 169.035, "mean_coordination": 4.8, "mean_bond_length_angstrom": 1.873, "formation_energy_ev_per_atom": -3.255, "static_dielectric_constant": 9.147, "refractive_index": 1.672, "tauc_gap_ev": 5.678, "bulk_modulus_gpa": 144.905, "shear_modulus_gpa": 64.736, "electronic_dielectric_constant": 2.756, "hse06_gap_between_levels_at_gamma_ev": 5.55, "failures": [], "structure_from_the_learned_potential": {"cubic_cell_side_angstrom": 10.293, "positions_angstrom": {"Al": [[6.966, 1.081, 5.175], [6.218, 3.265, 6.756], [4.36, 8.394, 9.05], [3.754, 6.817, 2.603], [3.847, 2.909, 2.772], [9.257, 0.738, 3.543], [2.043, 4.675, 3.498], [0.345, 6.56, 1.66], [6.128, 5.386, 0.87], [4.607, 1.02, 7.373], [6.378, 1.415, 1.981], [5.304, 2.678, 9.981], [0.525, 1.339, 0.502], [1.712, 1.152, 3.097], [6.413, 6.338, 3.296], [0.087, 3.383, 2.194], [5.221, 8.772, 5.975], [10.194, 0.113, 5.956], [4.514, 10.006, 3.302], [2.432, 9.093, 6.897], [9.371, 5.27, 4.298], [2.717, 6.246, 8.04], [7.537, 6.357, 6.13], [0.457, 4.552, 9.658], [9.507, 9.218, 1.041], [8.55, 6.796, 9.676], [7.216, 3.462, 3.512], [3.302, 5.306, 0.446], [1.531, 1.721, 7.703], [10.029, 7.319, 6.728], [3.227, 0.943, 0.014], [8.687, 8.055, 3.72], [0.445, 4.604, 6.65], [5.815, 5.257, 8.565], [3.269, 3.737, 6.058], [6.423, 8.446, 1.271], [2.434, 8.775, 1.204], [3.5, 6.578, 5.163]], "O": [[5.917, 8.596, 9.87], [4.468, 6.477, 8.773], [7.631, 1.457, 3.271], [7.512, 5.661, 4.482], [3.456, 1.095, 3.471], [0.938, 4.984, 2.056], [3.509, 8.677, 2.693], [2.7, 8.03, 8.254], [9.005, 3.813, 3.271], [6.791, 2.069, 0.443], [5.435, 6.85, 1.59], [6.447, 5.12, 6.902], [5.614, 2.679, 2.98], [0.691, 8.249, 1.185], [2.405, 6.426, 3.81], [3.461, 5.465, 6.532], [0.644, 0.622, 4.421], [5.767, 10.052, 1.996], [7.095, 7.94, 2.993], [9.629, 6.675, 3.122], [6.496, 1.213, 6.97], [4.885, 6.61, 4.089], [9.986, 4.055, 8.194], [1.112, 6.229, 7.177], [3.419, 3.844, 4.364], [4.032, 2.194, 1.028], [0.718, 4.603, 4.801], [1.812, 2.897, 2.766], [1.859, 0.359, 1.422], [8.206, 8.134, 0.537], [7.109, 5.773, 9.748], [10.141, 1.571, 2.243], [9.226, 5.567, 6.158], [8.576, 0.308, 5.245], [2.749, 0.564, 7.016], [6.237, 3.419, 8.554], [3.521, 8.277, 5.691], [9.205, 9.453, 2.77], [4.868, 9.498, 7.568], [4.902, 4.511, 10.236], [4.432, 1.451, 9.052], [3.583, 4.781, 2.12], [9.538, 0.268, 10.233], [3.428, 9.464, 10.208], [8.879, 7.867, 5.434], [2.174, 5.047, 9.407], [6.794, 4.84, 2.325], [1.792, 3.282, 6.884], [5.57, 10.095, 4.807], [0.705, 8.906, 6.505], [7.055, 2.925, 5.234], [10.209, 1.173, 7.322], [6.473, 7.734, 6.443], [8.873, 7.429, 8.1], [0.011, 3.137, 0.388], [1.74, 1.551, 9.462], [9.908, 5.957, 0.105], [2.817, 6.933, 1.019], [4.527, 2.695, 6.605]], "Sr": [[8.494, 2.318, 8.924], [7.4, 9.375, 8.186]]}}, "structure_relaxed_by_dft": {"cubic_cell_side_angstrom": 10.294, "positions_angstrom": {"Al": [[6.969, 1.086, 5.173], [6.218, 3.262, 6.755], [4.36, 8.399, 9.055], [3.756, 6.812, 2.598], [3.846, 2.909, 2.775], [9.26, 0.74, 3.542], [2.045, 4.674, 3.492], [0.335, 6.556, 1.659], [6.128, 5.382, 0.861], [4.604, 1.023, 7.373], [6.384, 1.416, 1.987], [5.295, 2.679, 9.985], [0.519, 1.341, 0.5], [1.708, 1.151, 3.092], [6.413, 6.332, 3.289], [0.089, 3.385, 2.195], [5.226, 8.774, 5.983], [10.195, 0.109, 5.952], [4.512, 10.005, 3.307], [2.433, 9.095, 6.897], [9.373, 5.273, 4.299], [2.716, 6.251, 8.044], [7.533, 6.351, 6.123], [0.455, 4.55, 9.657], [9.508, 9.212, 1.043], [8.548, 6.794, 9.676], [7.219, 3.475, 3.515], [3.299, 5.302, 0.448], [1.53, 1.725, 7.706], [10.032, 7.324, 6.731], [3.224, 0.944, 0.018], [8.687, 8.062, 3.724], [0.442, 4.605, 6.649], [5.813, 5.255, 8.558], [3.268, 3.739, 6.058], [6.424, 8.446, 1.279], [2.434, 8.773, 1.203], [3.502, 6.578, 5.165]], "O": [[5.919, 8.603, 9.877], [4.472, 6.479, 8.771], [7.638, 1.464, 3.272], [7.512, 5.65, 4.475], [3.454, 1.095, 3.466], [0.935, 4.986, 2.055], [3.514, 8.674, 2.692], [2.705, 8.034, 8.252], [9.01, 3.812, 3.274], [6.786, 2.065, 0.444], [5.44, 6.846, 1.593], [6.452, 5.116, 6.898], [5.616, 2.68, 2.987], [0.693, 8.244, 1.189], [2.409, 6.426, 3.81], [3.457, 5.466, 6.533], [0.642, 0.618, 4.417], [5.776, 10.052, 2.008], [7.098, 7.933, 2.993], [9.625, 6.679, 3.122], [6.498, 1.221, 6.97], [4.884, 6.592, 4.084], [9.985, 4.053, 8.192], [1.109, 6.23, 7.181], [3.417, 3.84, 4.363], [4.031, 2.195, 1.031], [0.719, 4.606, 4.802], [1.815, 2.898, 2.762], [1.858, 0.357, 1.416], [8.209, 8.121, 0.55], [7.108, 5.774, 9.742], [10.153, 1.571, 2.245], [9.223, 5.563, 6.157], [8.576, 0.308, 5.242], [2.749, 0.565, 7.02], [6.227, 3.422, 8.555], [3.526, 8.279, 5.693], [9.2, 9.456, 2.767], [4.873, 9.503, 7.573], [4.895, 4.509, 10.235], [4.422, 1.46, 9.05], [3.577, 4.78, 2.121], [9.527, 0.266, 10.239], [3.43, 9.468, 10.209], [8.881, 7.861, 5.435], [2.172, 5.046, 9.406], [6.798, 4.832, 2.316], [1.791, 3.283, 6.886], [5.574, 10.098, 4.81], [0.708, 8.904, 6.503], [7.06, 2.929, 5.235], [10.211, 1.172, 7.319], [6.478, 7.731, 6.446], [8.88, 7.438, 8.107], [0.011, 3.14, 0.387], [1.735, 1.555, 9.462], [9.908, 5.955, 0.101], [2.831, 6.936, 1.01], [4.524, 2.694, 6.606]], "Sr": [[8.49, 2.321, 8.917], [7.402, 9.384, 8.192]]}}, "run_times": ["melt and quench on the learned potential PET-MAD-S 1.6 (with VASP's single points, to correct its pressure), 6 runs (99 atoms): 6,244 to 6,448 s each on 4 vCPUs (AMD EPYC).", "r²SCAN+rVV10 relaxation in VASP, 6 runs (99 atoms): 257 to 496 s each on 16 vCPUs (AMD EPYC).", "r²SCAN response to a field in VASP, 4 runs (99 atoms): 423 to 907 s each on 16 vCPUs (AMD EPYC, Intel Xeon).", "r²SCAN+rVV10 force constants in VASP, 4 runs (99 atoms): 330 to 560 s each on 16 vCPUs (AMD EPYC).", "r²SCAN+rVV10 elastic constants in VASP, 6 runs (99 atoms): 616 to 880 s each on 16 vCPUs (AMD EPYC).", "HSE06 levels in VASP, 4 runs (99 atoms): 70 to 197 s each on 16 vCPUs (AMD EPYC).", "r²SCAN optical spectrum in VASP, 4 runs (99 atoms): 273 to 503 s each on 16 vCPUs (AMD EPYC, Intel Xeon)."]}